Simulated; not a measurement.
{"material": "amorphous SiO₂/largely crystalline HfO₂ with an oxide layer of 75% Al and 25% Li", "family": "dipole layers between amorphous silica and largely crystalline hafnia", "design": {"dopant": "Al", "codopant": "Li", "share": 25}, "added_cations_1e14_per_cm2": {"Al": 5.44, "Li": 1.81}, "method": "Learned potentials made this structure. NEP89 quenched the two films, and PET-MAD relaxed them, and then, with every mass set to 25 u, melted the middle of the stack at 5000 K, held it at 3200 K for 4.5 ps, cooled it to 1400 K in 9 ps and then to 100 K, and relaxed it. r²SCAN at 500 eV (PAW, Γ point, dipole correction) then relaxed it for up to 12 steps, towards 0.12 eV/Å. Atoms tagged 0 stayed where the potentials put them, and those tagged 2 moved as one body. The undoped stacks' and crystalline oxides' values were calculated beforehand in the DFT code, with the same PAW files. A threshold shift is the vacuum step of a blank, which is the same stack with a layer of HfO₂, less this stack's.", "check_against_measurements": "This method missed its check: for six elements, differences between mean shifts were 0.32 V off, where 0.25 was allowed and predicting no change gives 0.44. That supports a large change's direction, and not its size. The other quantities are unchecked. Measured with Al alone, in other stacks: +40 mV for each 10¹⁴/cm² (Suarez-Segovia et al., IEEE Electron Device Letters), and +0.12 V for 0.56 nm of its oxide (Zheng et al., IEEE Transactions on Electron Devices, 2022). No measured shift was compared for Li.", "limits": "There is no silicon channel, gate metal or fixed charge, and the layer was put at the interface by hand. The potentials have no explicit long-range electrostatics. PET-MAD's energies favour large dipoles more than r²SCAN's do, so it probably exaggerates differences between layers. The slab's free faces can set its gap. The melt's height is fixed by an assumed volume for each oxide, which the added thickness mostly repeats.", "note": "This is one small glass. Its step scatters from glass to glass by 0.6 to 1.2 V, depending on the layer, so only the mean of many is a prediction. A state's shares are as the DFT code divides it among the atoms, and another division would give other shares.", "zero_of_the_shifts": "The blank only adds HfO₂ to HfO₂, which should shift nothing, yet its vacuum step lies 0.26 ± 0.05 V from that of the stack with no layer, for an unknown cause. So the zero of these shifts is unsure by about that much, and those from the blank were mostly more negative than the measured ones.", "threshold_shift_of_all_cells_V": {"mean": -0.305, "standard_error": 0.081, "cells": 128, "mean_from_the_stack_with_no_layer": -0.041}, "r2SCAN": {"vacuum_step_hafnia_less_silica_eV": -3.391, "slab_gap_eV": 2.611, "highest_filled_state_shares": {"Si": 0.04, "O": 0.93, "Hf": 0.0, "Li": 0.02, "Al": 0.0}, "lowest_empty_state_shares": {"Si": 0.0, "O": 0.4, "Hf": 0.6, "Li": 0.0, "Al": 0.0}, "threshold_shift_V": 1.608, "largest_force_left_eV_per_angstrom": 0.109, "dopants": {"Al": {"effective_coordination_number": 4.0, "oxygen_bond_angstrom": 1.773, "share_of_its_oxygens_on_Si": 0.46, "share_of_its_oxygens_on_Hf": 0.75}, "Li": {"effective_coordination_number": 2.56, "oxygen_bond_angstrom": 1.984, "share_of_its_oxygens_on_Si": 0.83, "share_of_its_oxygens_on_Hf": 0.33}}, "Si_O_Si_bridges": 37, "oxygens_on_one_Si": 22, "O_O_bonds": 0}, "structure_from_the_learned_potentials": {"cell_angstrom": [10.5, 10.5, 28.0], "elements": "Si Si Si O O Si O Si O O O O O Si O Si O Si O O O Si O O Si O O O O O Si Si Si O Si Si O Si O O O O Si O Si O O O O O Si Si O O O Si Si O O O Si O O Si O O O O O O O O O O Hf O Hf Hf Hf O O Hf O O O O O O Hf Hf O Hf Hf O O Hf Hf O O Hf Hf Hf O O O Hf O Hf O Hf Hf O O O O O Hf O O Hf O O O O O O O O O O Hf O O O O O Hf O O Hf O O O Hf O Li Al O Al O Al Al O Al O O Al O O O Li O", "tags": "011111111000010101011101111100100011001111100111110000000001000010010111211122221121122112212122121221212111221211121122111121211211222121222221111111111111111111", "positions_angstrom": [[6.223, 4.49, 6.374], [6.022, 4.24, 9.526], [8.455, 2.544, 10.338], [3.94, 4.049, 13.17], [8.031, 8.385, 18.897], [1.287, 5.728, 10.458], [1.035, 4.983, 9.049], [8.181, 5.273, 14.575], [4.669, 7.474, 15.002], [4.187, 0.811, 5.723], [7.568, 8.087, 5.825], [6.368, 3.982, 7.901], [7.666, 4.291, 5.626], [6.037, 6.95, 15.654], [9.73, 7.758, 7.306], [3.311, 0.34, 11.452], [4.166, 2.169, 7.917], [7.912, 1.434, 15.329], [9.373, 4.705, 7.56], [8.759, 2.0, 11.81], [1.47, 10.422, 15.266], [1.406, 8.948, 14.591], [4.89, 8.663, 6.178], [2.486, 8.494, 13.519], [9.435, 7.338, 11.149], [6.317, 5.773, 9.736], [10.458, 8.602, 10.98], [7.093, 0.074, 10.657], [3.679, 10.112, 8.017], [10.27, 10.38, 7.033], [7.518, 0.192, 9.112], [9.988, 9.17, 8.047], [6.169, 7.696, 6.634], [6.127, 0.39, 8.198], [6.813, 7.27, 9.699], [3.835, 4.808, 11.704], [9.416, 6.224, 5.276], [9.2, 7.764, 5.771], [9.68, 3.512, 9.933], [2.248, 4.82, 11.377], [2.556, 1.241, 12.475], [10.393, 6.029, 11.244], [1.373, 8.648, 10.171], [8.571, 9.499, 8.724], [10.389, 3.931, 8.572], [4.493, 9.88, 12.146], [8.421, 1.529, 9.07], [7.018, 3.292, 10.357], [2.359, 9.732, 10.751], [8.424, 7.178, 9.903], [9.216, 4.729, 5.93], [3.746, 9.859, 6.396], [6.428, 7.874, 8.257], [5.076, 3.48, 5.768], [2.205, 9.547, 5.856], [0.645, 10.102, 5.7], [0.906, 2.618, 6.031], [0.977, 9.071, 8.667], [0.717, 1.18, 5.228], [4.617, 4.129, 10.432], [3.995, 2.358, 6.297], [5.842, 6.102, 6.335], [2.51, 2.918, 5.905], [4.596, 0.791, 8.679], [4.241, 0.982, 10.235], [0.59, 2.769, 7.651], [10.373, 3.712, 5.354], [10.322, 8.651, 14.294], [10.183, 8.895, 5.005], [5.99, 8.081, 10.805], [6.623, 5.83, 14.61], [8.076, 10.294, 15.262], [9.864, 4.574, 21.173], [4.746, 0.618, 19.319], [8.436, 4.531, 17.832], [1.647, 4.81, 15.378], [1.115, 0.439, 21.466], [6.364, 8.348, 22.563], [2.86, 3.101, 22.565], [6.364, 9.822, 21.174], [6.008, 9.361, 17.72], [9.771, 1.814, 18.894], [6.364, 1.849, 20.98], [4.096, 8.246, 18.916], [4.881, 5.855, 19.426], [4.612, 1.805, 22.938], [1.114, 1.81, 22.938], [8.037, 0.583, 19.249], [6.499, 2.169, 18.834], [9.864, 3.103, 22.565], [2.865, 9.824, 21.179], [9.855, 7.369, 18.872], [6.361, 3.1, 22.565], [6.496, 3.91, 17.739], [1.114, 7.058, 22.939], [9.867, 8.352, 22.567], [4.381, 8.007, 13.097], [2.864, 1.852, 20.98], [2.928, 6.034, 17.72], [4.614, 0.438, 21.465], [4.612, 5.686, 21.458], [7.995, 9.827, 17.385], [6.367, 7.098, 20.976], [9.708, 8.594, 17.037], [8.11, 1.805, 22.936], [8.21, 8.537, 14.104], [9.111, 6.604, 14.739], [3.008, 1.792, 18.886], [8.115, 7.055, 22.932], [1.113, 5.691, 21.462], [6.096, 7.482, 18.907], [1.11, 4.252, 22.992], [10.279, 3.52, 17.928], [9.89, 0.506, 17.383], [2.023, 7.16, 10.198], [4.612, 4.246, 22.986], [1.05, 9.875, 17.244], [1.047, 5.97, 19.355], [9.87, 1.854, 20.981], [2.865, 8.35, 22.565], [1.225, 8.445, 18.749], [8.377, 4.441, 13.244], [8.39, 4.384, 15.882], [8.217, 5.952, 19.24], [8.112, 4.247, 22.987], [10.082, 6.119, 17.199], [9.866, 9.824, 21.178], [8.212, 3.108, 19.301], [1.13, 0.93, 19.272], [6.363, 4.572, 21.173], [1.308, 4.875, 17.345], [1.463, 8.02, 15.993], [4.615, 7.053, 22.932], [2.863, 7.101, 20.978], [9.875, 7.104, 20.979], [2.539, 3.348, 17.776], [8.113, 5.686, 21.46], [7.239, 8.028, 15.848], [2.861, 4.574, 21.176], [8.114, 0.436, 21.465], [4.616, 9.495, 22.99], [8.113, 9.496, 22.991], [1.116, 9.5, 22.995], [4.546, 4.652, 17.77], [4.638, 3.043, 19.057], [1.283, 1.249, 13.754], [10.272, 7.356, 15.831], [6.915, 2.158, 14.254], [3.171, 4.455, 14.672], [2.994, 0.141, 17.564], [8.426, 2.714, 13.32], [2.578, 7.203, 19.088], [4.266, 6.328, 12.129], [6.18, 9.568, 11.645], [8.508, 7.66, 12.392], [6.4, 8.92, 13.296], [4.4, 9.79, 18.201], [5.832, 6.394, 17.178], [7.351, 1.447, 16.919], [4.425, 4.214, 15.805], [5.631, 3.595, 14.336], [9.312, 2.004, 14.709]]}, "structure_after_r2SCAN": {"cell_angstrom": [10.5, 10.5, 28.0], "elements": "Si Si Si O O Si O Si O O O O O Si O Si O Si O O O Si O O Si O O O O O Si Si Si O Si Si O Si O O O O Si O Si O O O O O Si Si O O O Si Si O O O Si O O Si O O O O O O O O O O Hf O Hf Hf Hf O O Hf O O O O O O Hf Hf O Hf Hf O O Hf Hf O O Hf Hf Hf O O O Hf O Hf O Hf Hf O O O O O Hf O O Hf O O O O O O O O O O Hf O O O O O Hf O O Hf O O O Hf O Li Al O Al O Al Al O Al O O Al O O O Li O", "tags": "011111111000010101011101111100100011001111100111110000000001000010010111211122221121122112212122121221212111221211121122111121211211222121222221111111111111111111", "positions_angstrom": [[6.223, 4.49, 6.374], [6.134, 4.194, 9.506], [8.541, 2.468, 10.268], [4.203, 3.757, 12.986], [8.59, 7.877, 18.791], [1.458, 5.644, 10.354], [1.131, 4.914, 8.965], [8.684, 4.86, 14.466], [5.195, 7.101, 14.799], [4.187, 0.811, 5.723], [7.568, 8.087, 5.825], [6.368, 3.982, 7.901], [7.666, 4.291, 5.626], [6.512, 6.523, 15.493], [9.73, 7.758, 7.306], [3.452, 0.18, 11.502], [4.166, 2.169, 7.917], [8.48, 1.027, 15.237], [9.373, 4.705, 7.56], [8.961, 1.72, 11.62], [1.916, 9.99, 15.198], [1.848, 8.549, 14.441], [4.89, 8.663, 6.178], [2.929, 8.126, 13.375], [9.556, 7.135, 11.042], [6.397, 5.732, 9.777], [10.533, 8.452, 10.984], [7.132, 0.124, 10.595], [3.679, 10.112, 8.017], [10.27, 10.38, 7.033], [7.535, 0.217, 9.043], [9.988, 9.17, 8.047], [6.169, 7.696, 6.634], [6.127, 0.39, 8.198], [6.896, 7.227, 9.666], [4.004, 4.616, 11.593], [9.416, 6.224, 5.276], [9.2, 7.764, 5.771], [9.726, 3.504, 9.943], [2.42, 4.757, 11.302], [2.725, 1.023, 12.605], [10.55, 5.873, 11.123], [1.442, 8.581, 10.139], [8.571, 9.499, 8.724], [10.389, 3.931, 8.572], [4.706, 9.759, 12.15], [8.43, 1.557, 8.931], [7.129, 3.262, 10.382], [2.449, 9.604, 10.803], [8.519, 7.13, 9.808], [9.216, 4.729, 5.93], [3.746, 9.859, 6.396], [6.428, 7.874, 8.257], [5.076, 3.48, 5.768], [2.205, 9.547, 5.856], [0.645, 10.102, 5.7], [0.906, 2.618, 6.031], [0.977, 9.071, 8.667], [0.717, 1.18, 5.228], [4.699, 3.976, 10.277], [3.995, 2.358, 6.297], [5.842, 6.102, 6.335], [2.51, 2.918, 5.905], [4.596, 0.791, 8.679], [4.266, 0.906, 10.253], [0.59, 2.769, 7.651], [10.373, 3.712, 5.354], [10.76, 8.256, 14.165], [10.183, 8.895, 5.005], [6.177, 8.023, 10.893], [7.111, 5.364, 14.508], [8.633, 9.896, 15.222], [10.458, 4.059, 21.057], [5.314, 0.109, 19.218], [9.005, 4.041, 17.711], [2.109, 4.366, 15.305], [1.709, -0.076, 21.35], [6.958, 7.832, 22.447], [3.454, 2.586, 22.449], [6.958, 9.306, 21.058], [6.584, 8.884, 17.64], [10.349, 1.33, 18.782], [6.957, 1.334, 20.864], [4.67, 7.749, 18.819], [5.466, 5.341, 19.307], [5.206, 1.289, 22.822], [1.707, 1.294, 22.822], [8.623, 0.085, 19.15], [7.076, 1.701, 18.726], [10.457, 2.588, 22.45], [3.459, 9.309, 21.064], [10.416, 6.879, 18.757], [6.954, 2.584, 22.449], [7.056, 3.454, 17.649], [1.708, 6.542, 22.823], [10.46, 7.837, 22.451], [4.841, 7.76, 12.912], [3.458, 1.336, 20.864], [3.497, 5.551, 17.606], [5.207, -0.078, 21.349], [5.205, 5.17, 21.343], [8.564, 9.365, 17.299], [6.96, 6.582, 20.86], [10.247, 8.12, 16.959], [8.703, 1.289, 22.82], [8.628, 8.196, 13.981], [9.586, 6.195, 14.642], [3.582, 1.289, 18.76], [8.708, 6.539, 22.816], [1.707, 5.175, 21.346], [6.659, 6.981, 18.779], [1.703, 3.736, 22.876], [10.837, 3.024, 17.807], [10.467, 0.021, 17.292], [2.126, 7.104, 10.086], [5.206, 3.73, 22.87], [1.618, 9.379, 17.126], [1.628, 5.453, 19.252], [10.463, 1.338, 20.866], [3.458, 7.834, 22.449], [1.804, 7.918, 18.63], [8.916, 4.037, 13.144], [8.914, 3.946, 15.768], [8.814, 5.441, 19.143], [8.706, 3.732, 22.872], [10.626, 5.65, 17.094], [10.46, 9.309, 21.062], [8.786, 2.619, 19.198], [1.71, 0.434, 19.171], [6.956, 4.056, 21.057], [1.852, 4.392, 17.257], [1.946, 7.577, 15.826], [5.209, 6.537, 22.816], [3.456, 6.586, 20.862], [10.468, 6.588, 20.863], [3.091, 2.867, 17.689], [8.706, 5.171, 21.345], [7.712, 7.608, 15.695], [3.454, 4.058, 21.061], [8.707, -0.08, 21.349], [5.21, 8.979, 22.874], [8.706, 8.981, 22.875], [1.71, 8.984, 22.879], [5.097, 4.156, 17.619], [5.204, 2.533, 18.912], [1.4, 0.952, 13.86], [10.761, 6.908, 15.703], [7.446, 1.765, 14.216], [3.606, 4.032, 14.557], [3.57, -0.367, 17.45], [8.902, 2.323, 13.197], [3.157, 6.699, 18.973], [4.568, 6.075, 12.031], [6.411, 9.582, 11.669], [8.652, 7.178, 12.35], [6.836, 8.887, 13.253], [4.972, 9.29, 18.09], [6.325, 5.954, 17.023], [7.981, 1.046, 16.852], [4.896, 3.739, 15.648], [6.072, 3.143, 14.153], [9.868, 1.541, 14.511]]}, "run_times": ["melt and quench of 2 cells with the learned potential PET-MAD, 64 runs (162 atoms): 2,732 to 5,122 s each on 4 vCPUs (AMD EPYC, Intel Xeon).", "r²SCAN relaxation, 128 runs (162 atoms): 128 to 1,038 s each on 16 vCPUs (AMD EPYC, Intel Xeon).", "HSE06 single point, 4 runs (162 atoms): 562 to 957 s each on 16 vCPUs (AMD EPYC, Intel Xeon)."]}